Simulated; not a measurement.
{"formula": "Cu3VS4", "space_group": "P-43m", "property": "the optical frequencies, with the atoms that move in each", "method": {"name": "lattice dynamics at Γ, starting from the crystal as relaxed in LAK", "program": "VASP 6.6.1", "run_in": "LAK", "as_run": ["VASP calculated the vibrations at Γ from displacements in LAK, for the relaxed crystal."], "in_general": "The harmonic frequencies at the zone centre of the primitive cell are calculated in the ground state's own method and magnetic order, for a metal or an insulator. They leave out the longitudinal shift, anharmonicity and the rest of the zone, so they can't show that a crystal is stable. Against 15 or more crystals' measurements, r²SCAN's and HSE06's highest frequency was typically 2 or 3% off, more if soft. Our DFT code gives the force constants, or VASP the forces on displaced atoms, from which our own scripts take them. The scripts impose the crystal's symmetry and the acoustic sum rule, and find the modes."}, "notes": ["VASP calculated the vibrations at Γ from displacements in LAK, for the relaxed crystal."], "values": {"lowest_optical_vibration_at_Γ_in_cm⁻¹": 92, "highest_vibration_at_Γ_without_the_longitudinal_shift_in_cm⁻¹": 448}, "structure": {"cell": {"a": 5.468}, "sites": [["Cu", "3c", 0, 0.5, 0.5], ["V", "1b", 0.5, 0.5, 0.5], ["S", "4e", 0.2659, 0.2659, 0.2659]], "relaxed_in": "LAK", "starting_structure": "a measured one from the Crystallography Open Database"}, "notes_on_the_results": {"notes": ["Optical vibrations at Γ in cm⁻¹, each with the element that has the largest share of its kinetic energy: 92 (×3, 86% Cu), 154 (×3, 92% Cu), 204 (×3, 42% Cu), 264 (×3, 86% S), 288 (×3, 84% S), 307 (×2, 100% S), 391 (100% S), 448 (×3, 51% V). In a polar crystal these are the transverse frequencies.", "Each element's frequency in cm⁻¹, if one of its atoms moved in every primitive cell, all in step, with the other atoms held, as a root mean square over sites and directions: Cu 154, V 342 and S 297. The root mean square of all the frequencies at Γ, with the three acoustic ones as zero, is 260 cm⁻¹."]}, "run_times": {"this_calculation": ["VASP, LAK forces in one displaced cell for Γ phonons, 8 runs (8 atoms, 5×5×5 k-mesh): 65 s to 2.2 min each on 16 vCPUs, summing to 13 min."]}}